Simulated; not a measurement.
{"formula": "Nb3SBr7", "space_group": "P3m1", "property": "one free layer's structure and bands, and the energy to peel it off the crystal", "method": {"name": "r²SCAN+rVV10", "program": "dft", "known_error": "In our tests its exfoliation energies lay within the wide scatter of measurements for three crystals and 35% under the one measurement for a fourth, the gaps of 11 monolayers were on average a fifth narrower than tunnelling spectra give on a substrate (which itself narrows them), and the ionisation energies of three dichalcogenides were within 0.15 eV of the usual values on a substrate, so that with the narrow gaps their affinities came out 0.4 to 0.6 eV too large, while wide-gap BN's ionisation energy was 1.5 eV too small."}, "notes": ["A layer's two faces differ, and the crystal's layers all point one way, so the free layer's energy includes that of the field across it, which the crystal lacks.", "The layer is polar, so its ionisation energies and affinities are for its lower face and then its upper one, by the heights in its structure.", "The layer's values leave out spin–orbit coupling.", "The shortest contact between the crystal's layers is S–Br.", "The layer was relaxed with about 14 Å of vacuum between its images, keeping its symmetry, and wasn't tested for distortions or unstable vibrations. Its cell is converged to about 0.3% by its stress, with any steps made between relaxations in fixed cells.", "The space group and the ground state are the bulk crystal's, as are the sizes of the errors in the later notes, though their warnings about the method hold for the layer too."], "caution": "Some of these results are doubtful; see the notes after them.", "structure": {"free_layer": {"layer_group_in_its_standard_setting": "p3m1", "cell": {"a": 7.114, "b": 7.114, "gamma": 120.0}, "columns": ["element", "x", "y", "height_Å"], "atoms": [["Nb", 0.2697, 0.1348, -0.008], ["Nb", 0.8652, 0.1348, -0.008], ["Nb", 0.8652, 0.7303, -0.008], ["S", 0.0, 0.0, 1.719], ["Br", 0.1687, 0.3375, -1.719], ["Br", 0.1687, 0.8313, -1.719], ["Br", 0.6625, 0.8313, -1.719], ["Br", 0.6667, 0.3333, -1.421], ["Br", 0.0044, 0.5022, 1.417], ["Br", 0.4978, 0.5022, 1.417], ["Br", 0.4978, 0.9956, 1.417]], "relaxed_in": "r²SCAN+rVV10"}, "bulk_crystal": {"cell": {"a": 7.114, "c": 6.32}, "sites": [["Nb", "3d", 0.1347, 0.8653, 0], ["S", "1a", 0, 0, 0.2729], ["Br", "1b", "1/3", "2/3", 0.7775], ["Br", "3d", 0.5017, 0.4983, 0.2283], ["Br", "3d", 0.8308, 0.1692, 0.7324]], "relaxed_in": "r²SCAN+rVV10", "starting_structure": "a calculated one from the Materials Project"}}, "values": {"exfoliation_energy_meV_per_Å2": 18.0, "exfoliation_energy_meV_per_atom": 72, "layer_band_gap_eV": 1.01, "layer_gap_is_direct": true, "layer_valence_top_at": "M", "layer_conduction_bottom_at": "M", "layer_ionisation_energy_eV": [5.25, 6.17], "layer_electron_affinity_eV": [4.24, 5.15], "layer_step_in_vacuum_level_eV": 0.92, "layer_magnetic_order": "none", "layer_thickness_between_outermost_nuclei_Å": 3.44, "layer_strain_when_freed_percent": 0.0, "layer_spacing_in_the_crystal_Å": 6.32, "shortest_contact_between_layers_Å": 3.58}, "ground_state": {"method": "r²SCAN+rVV10", "program": "dft", "energy_above_hull_meV_per_atom": 0, "magnetic_order": "none"}, "notes_on_the_results": {"notes": ["Where the edges lie is less sure than the gap, since other valleys may come close.", "The layer's gap in HSE06 isn't given, since that is set up only for a layer with a gap of its own whose two faces' vacuum levels differ by under 0.5 eV.", "The remaining notes are on the crystal's structure and ground state.", "At its size, the gap in r²SCAN+rVV10 is typically 20 to 40% too narrow, by our tests, and can be under half the real one."]}, "run_times": {"this_property": ["r²SCAN+rVV10 single point, 6 runs (11 atoms): from 12 s to 25 s (both of those: 150 k-points) on 4 vCPUs (AMD EPYC), summing to 1.7 min.", "r²SCAN+rVV10 single point, 3 runs (11 atoms, 150 k-points): 10 to 13 s each on 16 vCPUs (AMD EPYC), summing to 35 s.", "r²SCAN+rVV10 relaxation in a fixed cell, 2 runs (11 atoms, 25 k-points, cell with vacuum): 8 s (4 steps) and 9 s (5 steps) on 16 vCPUs (AMD EPYC).", "r²SCAN+rVV10 single point with band energies, 2 runs (11 atoms, 16 k-points, cell with vacuum): 18 s (bands at 10 k-points) and 25 s (bands at 14 k-points) on 4 vCPUs (AMD EPYC).", "Together these used 24 vCPU-minutes."]}}